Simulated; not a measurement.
{"formula": "Ta2CSeS", "space_group": "P3m1", "property": "Bader charges", "method": {"name": "r²SCAN+rVV10, with Bader's analysis of the density", "program": "our DFT code", "known_error": "In our tests on over 100 crystals, our DFT code's and VASP's mean charges of an element differed by 0.01 e in the median, and by about 0.3 e at most, in perchlorates, where our DFT code's match a calculation with all the electrons."}, "notes": ["Sites are numbered by element in the order of the structure's list, and are given only where an element's atoms differ by 0.05 e or more.", "A Bader charge is not an oxidation state: in a salt it's usually smaller, and in an alloy it also counts how the atoms share the space.", "Our own script averages the atoms' charges, and gives any maximum of the density on a bond between two like atoms of a non-metal or metalloid to those atoms.", "Electrons between the atoms, as in an electride, count as an atom's unless the density has a maximum there.", "The values leave out spin–orbit coupling."], "structure": {"cell": {"a": 3.294, "c": 8.833}, "sites": [["Ta", "1a", 0, 0, 0], ["Ta", "1b", "1/3", "2/3", 0.2635], ["C", "1c", "2/3", "1/3", 0.1338], ["Se", "1a", 0, 0, 0.4661], ["S", "1b", "1/3", "2/3", 0.8188]], "relaxed_in": "r²SCAN+rVV10", "starting_structure": "a calculated one from the Open Quantum Materials Database"}, "values": {"mean_charges_e": {"Ta": 1.86, "C": -2.04, "Se": -0.74, "S": -0.94}, "charges_of_unlike_sites_e": {"Ta1": 1.93, "Ta2": 1.79}, "mean_basin_volumes_Å3": {"Ta": 11.6, "C": 11.9, "Se": 24.8, "S": 23.0}}, "ground_state": {"method": "r²SCAN+rVV10", "program": "our DFT code", "energy_above_hull_meV_per_atom": 6, "magnetic_order": "none"}, "run_times": {"this_property": ["Our DFT code, r²SCAN+rVV10 single point with Bader charges (5 atoms, 1,125 k-points): 26 s on 4 vCPUs (AMD EPYC)."]}}